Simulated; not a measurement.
{"formula": "CaLaGa3O7", "space_group": "Cmm2", "property": "shifts of the vibrations at Γ with pressure", "method": {"name": "harmonic modes at Γ, from force constants by perturbation theory in r²SCAN, in cells with 2% less and more volume, with the shape and atoms relaxed", "program": "The DFT code, with our own scripts for the modes and their slopes", "known_error": "In our tests on 14 insulators without moments, half of 62 measured slopes, all under 10 cm⁻¹ per GPa, were met within 0.4, and nine in ten within 1.1."}, "notes": ["A Grüneisen parameter is −d ln ν/d ln V, and a slope is that times the frequency over the bulk modulus, both at zero pressure and 0 K.", "A line whose frequency is imaginary or zero is given no shift.", "In our tests, two codes' Grüneisen parameters differed by up to 0.15 for lines above 170 cm⁻¹, and mostly by up to 0.4 for those from 90 to 150, and none under 90 was compared. For a line near 90 cm⁻¹ that pressure softens fast, they were −5.9 and −4.4.", "Polar modes are taken at their transverse frequencies.", "A negative frequency is an imaginary one.", "Wavevectors q are in the reciprocal axes of the conventional cell.", "The remaining notes are on the crystal's structure and ground state.", "The gap in r²SCAN is typically 20 to 30% too narrow, by our tests."], "caution": "Some of these results are doubtful; see the notes after them.", "values": {"highest_mode_slope_cm-1_per_GPa": null, "highest_mode_gruneisen_parameter": null, "least_gruneisen_parameter_of_modes_from_50_cm-1": null, "modes": [{"frequency_cm-1": -26, "symmetry": "A2", "allowed_in": "Raman", "gruneisen_parameter": null, "slope_cm-1_per_GPa": null, "kinetic_energy_and_motion": "Ca 45%, O 43%"}, {"frequency_cm-1": 58, "symmetry": "B1", "allowed_in": "Raman and infrared", "gruneisen_parameter": null, "slope_cm-1_per_GPa": null, "kinetic_energy_and_motion": "O 59%, Ga 25%, Ca 16%"}, {"frequency_cm-1": 63, "symmetry": "A2", "allowed_in": "Raman", "gruneisen_parameter": null, "slope_cm-1_per_GPa": null, "kinetic_energy_and_motion": "La 78%"}, {"frequency_cm-1": 67, "symmetry": "B2", "allowed_in": "Raman and infrared", "gruneisen_parameter": null, "slope_cm-1_per_GPa": null, "kinetic_energy_and_motion": "La 45%, O 33%, Ga 22%"}, {"frequency_cm-1": 99, "symmetry": "B2", "allowed_in": "Raman and infrared", "gruneisen_parameter": null, "slope_cm-1_per_GPa": null, "kinetic_energy_and_motion": "La 39%, Ga 24%, O 21%"}, {"frequency_cm-1": 104, "symmetry": "B1", "allowed_in": "Raman and infrared", "gruneisen_parameter": null, "slope_cm-1_per_GPa": null, "kinetic_energy_and_motion": "Ga 57%, O 20%, La 18%"}, {"frequency_cm-1": 114, "symmetry": "B2", "allowed_in": "Raman and infrared", "gruneisen_parameter": null, "slope_cm-1_per_GPa": null, "kinetic_energy_and_motion": "Ga 71%"}, {"frequency_cm-1": 116, "symmetry": "B1", "allowed_in": "Raman and infrared", "gruneisen_parameter": null, "slope_cm-1_per_GPa": null, "kinetic_energy_and_motion": "La 43%, Ga 35%, O 20%"}, {"frequency_cm-1": 122, "symmetry": "A1", "allowed_in": "Raman and infrared", "gruneisen_parameter": null, "slope_cm-1_per_GPa": null, "kinetic_energy_and_motion": "La 59%, Ca 28%"}, {"frequency_cm-1": 137, "symmetry": "A1", "allowed_in": "Raman and infrared", "gruneisen_parameter": null, "slope_cm-1_per_GPa": null, "kinetic_energy_and_motion": "Ga 36%, La 31%, O 27%"}, {"frequency_cm-1": 142, "symmetry": "A2", "allowed_in": "Raman", "gruneisen_parameter": null, "slope_cm-1_per_GPa": null, "kinetic_energy_and_motion": "Ga 48%, O 31%, Ca 15%"}, {"frequency_cm-1": 146, "symmetry": "B2", "allowed_in": "Raman and infrared", "gruneisen_parameter": null, "slope_cm-1_per_GPa": null, "kinetic_energy_and_motion": "Ca 45%, O 23%, La 19%"}, {"frequency_cm-1": 146, "symmetry": "B1", "allowed_in": "Raman and infrared", "gruneisen_parameter": null, "slope_cm-1_per_GPa": null, "kinetic_energy_and_motion": "Ca 61%, O 24%"}, {"frequency_cm-1": 157, "symmetry": "A2", "allowed_in": "Raman", "gruneisen_parameter": null, "slope_cm-1_per_GPa": null, "kinetic_energy_and_motion": "Ga 72%, O 26%"}, {"frequency_cm-1": 158, "symmetry": "A1", "allowed_in": "Raman and infrared", "gruneisen_parameter": null, "slope_cm-1_per_GPa": null, "kinetic_energy_and_motion": "Ga 65%, O 23%"}, {"frequency_cm-1": 165, "symmetry": "B1", "allowed_in": "Raman and infrared", "gruneisen_parameter": null, "slope_cm-1_per_GPa": null, "kinetic_energy_and_motion": "Ga 42%, O 29%, Ca 26%"}, {"frequency_cm-1": 165, "symmetry": "B2", "allowed_in": "Raman and infrared", "gruneisen_parameter": null, "slope_cm-1_per_GPa": null, "kinetic_energy_and_motion": "O 44%, Ga 32%, Ca 19%"}, {"frequency_cm-1": 169, "symmetry": "A1", "allowed_in": "Raman and infrared", "gruneisen_parameter": null, "slope_cm-1_per_GPa": null, "kinetic_energy_and_motion": "Ga 44%, La 25%, O 23%"}, {"frequency_cm-1": 170, "symmetry": "A2", "allowed_in": "Raman", "gruneisen_parameter": null, "slope_cm-1_per_GPa": null, "kinetic_energy_and_motion": "Ga 53%, O 25%, Ca 20%"}, {"frequency_cm-1": 179, "symmetry": "B2", "allowed_in": "Raman and infrared", "gruneisen_parameter": null, "slope_cm-1_per_GPa": null, "kinetic_energy_and_motion": "La 45%, O 31%, Ga 24%"}, {"frequency_cm-1": 195, "symmetry": "A1", "allowed_in": "Raman and infrared", "gruneisen_parameter": null, "slope_cm-1_per_GPa": null, "kinetic_energy_and_motion": "Ca 40%, Ga 23%, O 23%"}, {"frequency_cm-1": 207, "symmetry": "B1", "allowed_in": "Raman and infrared", "gruneisen_parameter": null, "slope_cm-1_per_GPa": null, "kinetic_energy_and_motion": "O 62%, Ga 37%"}, {"frequency_cm-1": 209, "symmetry": "A1", "allowed_in": "Raman and infrared", "gruneisen_parameter": null, "slope_cm-1_per_GPa": null, "kinetic_energy_and_motion": "O 49%, Ga 31%, La 20%"}, {"frequency_cm-1": 214, "symmetry": "A2", "allowed_in": "Raman", "gruneisen_parameter": null, "slope_cm-1_per_GPa": null, "kinetic_energy_and_motion": "O 78%, Ga 16%"}, {"frequency_cm-1": 214, "symmetry": "B1", "allowed_in": "Raman and infrared", "gruneisen_parameter": null, "slope_cm-1_per_GPa": null, "kinetic_energy_and_motion": "O 52%, Ga 30%, Ca 17%"}, {"frequency_cm-1": 221, "symmetry": "B2", "allowed_in": "Raman and infrared", "gruneisen_parameter": null, "slope_cm-1_per_GPa": null, "kinetic_energy_and_motion": "Ga 58%, O 39%"}, {"frequency_cm-1": 228, "symmetry": "A1", "allowed_in": "Raman and infrared", "gruneisen_parameter": null, "slope_cm-1_per_GPa": null, "kinetic_energy_and_motion": "Ga 73%, O 23%"}, {"frequency_cm-1": 230, "symmetry": "A2", "allowed_in": "Raman", "gruneisen_parameter": null, "slope_cm-1_per_GPa": null, "kinetic_energy_and_motion": "O 89%"}, {"frequency_cm-1": 230, "symmetry": "B1", "allowed_in": "Raman and infrared", "gruneisen_parameter": null, "slope_cm-1_per_GPa": null, "kinetic_energy_and_motion": "O 45%, Ga 42%"}, {"frequency_cm-1": 234, "symmetry": "B2", "allowed_in": "Raman and infrared", "gruneisen_parameter": null, "slope_cm-1_per_GPa": null, "kinetic_energy_and_motion": "O 83%, Ga 15%"}, {"frequency_cm-1": 235, "symmetry": "A1", "allowed_in": "Raman and infrared", "gruneisen_parameter": null, "slope_cm-1_per_GPa": null, "kinetic_energy_and_motion": "Ca 43%, O 29%, Ga 18%"}, {"frequency_cm-1": 241, "symmetry": "B1", "allowed_in": "Raman and infrared", "gruneisen_parameter": null, "slope_cm-1_per_GPa": null, "kinetic_energy_and_motion": "Ca 44%, O 34%, Ga 21%"}, {"frequency_cm-1": 252, "symmetry": "B2", "allowed_in": "Raman and infrared", "gruneisen_parameter": null, "slope_cm-1_per_GPa": null, "kinetic_energy_and_motion": "Ga 52%, O 47%"}, {"frequency_cm-1": 258, "symmetry": "A1", "allowed_in": "Raman and infrared", "gruneisen_parameter": null, "slope_cm-1_per_GPa": null, "kinetic_energy_and_motion": "O 61%, Ca 26%"}, {"frequency_cm-1": 270, "symmetry": "B1", "allowed_in": "Raman and infrared", "gruneisen_parameter": null, "slope_cm-1_per_GPa": null, "kinetic_energy_and_motion": "O 67%, Ga 29%"}, {"frequency_cm-1": 276, "symmetry": "B2", "allowed_in": "Raman and infrared", "gruneisen_parameter": null, "slope_cm-1_per_GPa": null, "kinetic_energy_and_motion": "O 72%, Ga 26%"}, {"frequency_cm-1": 284, "symmetry": "A2", "allowed_in": "Raman", "gruneisen_parameter": null, "slope_cm-1_per_GPa": null, "kinetic_energy_and_motion": "O 78%, Ga 20%"}, {"frequency_cm-1": 297, "symmetry": "A1", "allowed_in": "Raman and infrared", "gruneisen_parameter": null, "slope_cm-1_per_GPa": null, "kinetic_energy_and_motion": "O 73%, Ca 17%"}, {"frequency_cm-1": 301, "symmetry": "B1", "allowed_in": "Raman and infrared", "gruneisen_parameter": null, "slope_cm-1_per_GPa": null, "kinetic_energy_and_motion": "O 71%, Ga 21%"}, {"frequency_cm-1": 302, "symmetry": "A2", "allowed_in": "Raman", "gruneisen_parameter": null, "slope_cm-1_per_GPa": null, "kinetic_energy_and_motion": "O 72%, Ga 17%"}, {"frequency_cm-1": 311, "symmetry": "B2", "allowed_in": "Raman and infrared", "gruneisen_parameter": null, "slope_cm-1_per_GPa": null, "kinetic_energy_and_motion": "O 65%, Ga 26%"}, {"frequency_cm-1": 330, "symmetry": "A1", "allowed_in": "Raman and infrared", "gruneisen_parameter": null, "slope_cm-1_per_GPa": null, "kinetic_energy_and_motion": "O 72%, Ga 21%"}, {"frequency_cm-1": 399, "symmetry": "B1", "allowed_in": "Raman and infrared", "gruneisen_parameter": null, "slope_cm-1_per_GPa": null, "kinetic_energy_and_motion": "O 75%, Ga 24%"}, {"frequency_cm-1": 411, "symmetry": "B2", "allowed_in": "Raman and infrared", "gruneisen_parameter": null, "slope_cm-1_per_GPa": null, "kinetic_energy_and_motion": "O 88%"}, {"frequency_cm-1": 414, "symmetry": "A1", "allowed_in": "Raman and infrared", "gruneisen_parameter": null, "slope_cm-1_per_GPa": null, "kinetic_energy_and_motion": "O 86%"}, {"frequency_cm-1": 465, "symmetry": "A1", "allowed_in": "Raman and infrared", "gruneisen_parameter": null, "slope_cm-1_per_GPa": null, "kinetic_energy_and_motion": "O 79%, Ga 21%; stretches Ga–O"}, {"frequency_cm-1": 503, "symmetry": "B1", "allowed_in": "Raman and infrared", "gruneisen_parameter": null, "slope_cm-1_per_GPa": null, "kinetic_energy_and_motion": "O 83%, Ga 17%; stretches Ga–O"}, {"frequency_cm-1": 509, "symmetry": "B2", "allowed_in": "Raman and infrared", "gruneisen_parameter": null, "slope_cm-1_per_GPa": null, "kinetic_energy_and_motion": "O 79%, Ga 21%; stretches Ga–O"}, {"frequency_cm-1": 512, "symmetry": "A2", "allowed_in": "Raman", "gruneisen_parameter": null, "slope_cm-1_per_GPa": null, "kinetic_energy_and_motion": "O 85%, Ga 15%; stretches Ga–O"}, {"frequency_cm-1": 515, "symmetry": "A2", "allowed_in": "Raman", "gruneisen_parameter": null, "slope_cm-1_per_GPa": null, "kinetic_energy_and_motion": "O 81%, Ga 18%; stretches Ga–O"}, {"frequency_cm-1": 516, "symmetry": "A1", "allowed_in": "Raman and infrared", "gruneisen_parameter": null, "slope_cm-1_per_GPa": null, "kinetic_energy_and_motion": "O 76%, Ga 24%; stretches Ga–O"}, {"frequency_cm-1": 521, "symmetry": "B1", "allowed_in": "Raman and infrared", "gruneisen_parameter": null, "slope_cm-1_per_GPa": null, "kinetic_energy_and_motion": "O 79%, Ga 21%; stretches Ga–O"}, {"frequency_cm-1": 533, "symmetry": "B2", "allowed_in": "Raman and infrared", "gruneisen_parameter": null, "slope_cm-1_per_GPa": null, "kinetic_energy_and_motion": "O 78%, Ga 22%; stretches Ga–O"}, {"frequency_cm-1": 536, "symmetry": "A1", "allowed_in": "Raman and infrared", "gruneisen_parameter": null, "slope_cm-1_per_GPa": null, "kinetic_energy_and_motion": "O 81%, Ga 19%; stretches Ga–O"}, {"frequency_cm-1": 552, "symmetry": "A1", "allowed_in": "Raman and infrared", "gruneisen_parameter": null, "slope_cm-1_per_GPa": null, "kinetic_energy_and_motion": "O 75%, Ga 24%; stretches Ga–O"}, {"frequency_cm-1": 645, "symmetry": "B1", "allowed_in": "Raman and infrared", "gruneisen_parameter": null, "slope_cm-1_per_GPa": null, "kinetic_energy_and_motion": "O 88%; stretches Ga–O"}, {"frequency_cm-1": 648, "symmetry": "B2", "allowed_in": "Raman and infrared", "gruneisen_parameter": null, "slope_cm-1_per_GPa": null, "kinetic_energy_and_motion": "O 88%; stretches Ga–O"}, {"frequency_cm-1": 649, "symmetry": "B1", "allowed_in": "Raman and infrared", "gruneisen_parameter": null, "slope_cm-1_per_GPa": null, "kinetic_energy_and_motion": "O 87%; stretches Ga–O"}, {"frequency_cm-1": 660, "symmetry": "B2", "allowed_in": "Raman and infrared", "gruneisen_parameter": null, "slope_cm-1_per_GPa": null, "kinetic_energy_and_motion": "O 89%; stretches Ga–O"}, {"frequency_cm-1": 661, "symmetry": "A1", "allowed_in": "Raman and infrared", "gruneisen_parameter": null, "slope_cm-1_per_GPa": null, "kinetic_energy_and_motion": "O 89%; stretches Ga–O"}, {"frequency_cm-1": 673, "symmetry": "B1", "allowed_in": "Raman and infrared", "gruneisen_parameter": null, "slope_cm-1_per_GPa": null, "kinetic_energy_and_motion": "O 90%; stretches Ga–O"}, {"frequency_cm-1": 674, "symmetry": "A1", "allowed_in": "Raman and infrared", "gruneisen_parameter": null, "slope_cm-1_per_GPa": null, "kinetic_energy_and_motion": "O 92%; stretches Ga–O"}, {"frequency_cm-1": 677, "symmetry": "A2", "allowed_in": "Raman", "gruneisen_parameter": null, "slope_cm-1_per_GPa": null, "kinetic_energy_and_motion": "O 90%; stretches Ga–O"}, {"frequency_cm-1": 693, "symmetry": "B2", "allowed_in": "Raman and infrared", "gruneisen_parameter": null, "slope_cm-1_per_GPa": null, "kinetic_energy_and_motion": "O 90%; stretches Ga–O"}, {"frequency_cm-1": 745, "symmetry": "A1", "allowed_in": "Raman and infrared", "gruneisen_parameter": null, "slope_cm-1_per_GPa": null, "kinetic_energy_and_motion": "O 92%; stretches Ga–O"}, {"frequency_cm-1": 749, "symmetry": "A2", "allowed_in": "Raman", "gruneisen_parameter": null, "slope_cm-1_per_GPa": null, "kinetic_energy_and_motion": "O 94%; stretches Ga–O"}, {"frequency_cm-1": 770, "symmetry": "A1", "allowed_in": "Raman and infrared", "gruneisen_parameter": null, "slope_cm-1_per_GPa": null, "kinetic_energy_and_motion": "O 96%; stretches Ga–O"}, {"frequency_cm-1": 787, "symmetry": "B1", "allowed_in": "Raman and infrared", "gruneisen_parameter": null, "slope_cm-1_per_GPa": null, "kinetic_energy_and_motion": "O 93%; stretches Ga–O"}, {"frequency_cm-1": 798, "symmetry": "B2", "allowed_in": "Raman and infrared", "gruneisen_parameter": null, "slope_cm-1_per_GPa": null, "kinetic_energy_and_motion": "O 92%; stretches Ga–O"}], "bulk_modulus_GPa": 108, "percent_change_of_axes_for_1_percent_of_volume": {"a": 0.39, "b": 0.27, "c": 0.35}}, "structure": {"cell": {"a": 11.117, "b": 11.372, "c": 5.267}, "sites": [["Ca", "4d", 0.1589, 0, 0], ["La", "4e", 0, 0.3357, 0.0256], ["Ga", "4c", 0.25, 0.25, 0.5288], ["Ga", "4d", 0.3514, 0, 0.5524], ["Ga", "4e", 0, 0.14, 0.4822], ["O", "2a", 0, 0, 0.3125], ["O", "2b", 0, 0.5, 0.7105], ["O", "4d", 0.3608, 0, 0.2108], ["O", "4e", 0, 0.1399, 0.8239], ["O", "8f", 0.124, 0.2179, 0.3166], ["O", "8f", 0.2139, 0.3756, 0.733]], "relaxed_in": "r²SCAN", "starting_structure": "a calculated one from the Materials Project"}, "ground_state": {"method": "r²SCAN", "program": "dft", "energy_above_hull_meV_per_atom": 2, "magnetic_order": "none"}, "notes_on_the_results": {"notes": ["An imaginary frequency means that in r²SCAN the crystal would distort along that vibration. Moving the atoms along the vibration at 26i cm⁻¹ would lower the space group to P2.", "No shift counts as a value, since the structure is unstable as calculated.", "Its harmonic spectrum, by frozen waves, has a mode of 30i cm⁻¹ at q = (1, 0, 1/2), so the crystal may distort at 0 K, and all of this is for the undistorted structure."]}, "run_times": {"this_property": ["r²SCAN relaxation in a fixed cell, 6 runs (24 atoms, 128 k-points): from 21 s (2 steps) to 47 s (5 steps) on 16 vCPUs (AMD EPYC), summing to 3.6 min.", "r²SCAN DFPT Γ-point phonons with their ground state, 3 runs (24 atoms, 24 k-points): 27 to 30 s each on 16 vCPUs (AMD EPYC), summing to 86 s.", "Together these used 81 vCPU-minutes."]}}